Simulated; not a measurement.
{"formula": "AlN", "space_group": "P6_3mc", "property": "point defect", "of": {"defect": "N on Al's site"}, "method": {"name": "DD-RSH-CAM supercell at one k-point, with the atoms relaxed from where r²SCAN left them after a search in PBEsol, and corrected for its size, with r²SCAN's changes of energy in a larger supercell of 156 atoms", "program": "VASP 6.6.1, with our DFT code for the band gap and the permittivities, and pydefect 0.10.1 for the correction", "known_error": "This sort of defect wasn't checked systematically, but donors' levels deeper than 0.1 eV were 0.4 eV from measured ones on average, and anion vacancies' 0.2 eV; those tests had no larger supercell and no relaxation in the hybrid."}, "notes": ["Charges from +2 to −4 were calculated, in a supercell of 64 atoms whose images lie 9.6 Å apart. There, at one mean-value k-point, away from Γ, VASP relaxed 26 defect structures with PBEsol, and then, with r²SCAN, the best at each charge that the defect held. A relaxation stops, often at its first step in the second functional, once it is predicted to gain under 4 meV more in the first or 8 meV in the second, and that gain is counted. One that runs out of steps may have up to 50 meV left. The size correction (after Kumagai and Oba) uses a static permittivity of 7.7 to 9.1 by axis.", "Only the nearest neighbours are listed, so longer bonds may be left out.", "The remaining notes are on the crystal's structure and ground state.", "The gap in r²SCAN is typically 20 to 30% too narrow, by our tests."], "caution": "Some of these results are doubtful; see the notes after them.", "structure": {"cell": {"a": 3.107, "c": 4.979}, "sites": [["Al", "2b", "1/3", "2/3", 0], ["N", "2b", "1/3", "2/3", 0.3816]], "relaxed_in": "r²SCAN", "starting_structure": "a measured one from the Crystallography Open Database"}, "values": {"host_band_gap_eV": 6.47, "stable_charges": null, "transition_levels": [{"charges": "+2/+1", "above_valence_band_eV": 1.8, "below_conduction_band_eV": 4.67}, {"charges": "+1/0", "above_valence_band_eV": 3.09, "below_conduction_band_eV": 3.38}, {"charges": "0/-1", "above_valence_band_eV": 3.23, "below_conduction_band_eV": 3.24}, {"charges": "-1/-3", "above_valence_band_eV": null, "below_conduction_band_eV": null}, {"charges": "-3/-4", "above_valence_band_eV": 6.1, "below_conduction_band_eV": 0.37}], "capture_of_a_carrier": {"charge_before": 0, "captures": "electron", "zero_phonon_line_eV": 3.24, "relaxation_energy_eV": 2.82, "mean_phonon_energy_meV": 35, "huang_rhys_factor": 81.2, "classical_barrier_to_nonradiative_capture_eV": 0.02, "emission_peak_if_radiative_eV": null, "emission_width_at_300_K_eV": null}}, "ground_state": {"method": "r²SCAN", "program": "our DFT code", "energy_above_hull_meV_per_atom": 0, "magnetic_order": "none"}, "notes_on_the_results": {"notes": ["VASP then relaxed the perfect cell and seven of the defect's structures in DD-RSH-CAM, on the same lattice. The perfect cell's atoms hardly moved. The valence-band top is the perfect cell's highest level, moved by r²SCAN's step from its k-point to the true top, and the gap of 6.5 eV is DD-RSH-CAM's by our DFT code. DD-RSH-CAM's share of exact exchange falls from 100% at short range to 24% at long range, which is the inverse of the crystal's electronic permittivity, and is half way between at 0.3 Å.", "At a charge of −2 it was run only without spin, between two states that have spin. So a lower state there may have been missed, and the level that skips it isn't settled.", "With r²SCAN, VASP also relaxed the states that are stable or nearly so in a larger supercell, of 156 atoms whose images lie 12.3 Å apart, and corrected them likewise. That changed their energies by +0.01 eV at +2, +0.01 eV at +1, +0.12 eV at 0, +0.11 eV at −1, −0.30 eV at −2, 0.00 eV at −3 and +0.07 eV at −4. DD-RSH-CAM wasn't run in that cell, and its energies at those charges are given the same changes. A still larger cell might move a level by up to as much again, either way.", "As the Fermi level rises through the gap, the defect's charge seems to go from +2 to +1, then 0, then −1, then −3, then −4. (+2/+1) lies 1.80 eV above the valence-band top and 4.67 eV below the conduction-band bottom. (+1/0) lies 3.09 eV above the valence-band top and 3.38 eV below the conduction-band bottom. (0/−1) lies 3.23 eV above the valence-band top and 3.24 eV below the conduction-band bottom. (−1/−3) isn't settled, and came out 4.33 eV above the valence-band top and 2.14 eV below the conduction-band bottom. It takes more than one electron at once (negative U), and there the charge −2 lies 0.37 eV higher. (−3/−4) lies 6.10 eV above the valence-band top and 0.37 eV below the conduction-band bottom.", "Counting from the valence-band top, the study from r²SCAN's energies, in HSE06's gap of 5.6 eV, has (+2/+1) at 1.28 eV; (+1/0) at 2.49 eV; (0/−1) at 2.78 eV; (−1/−3) at 3.78 eV; (−3/−4) at 5.32 eV. That puts (+2/+1) 4.32 eV, (+1/0) 3.11 eV, (0/−1) 2.82 eV, (−1/−3) 1.82 eV and (−3/−4) 0.28 eV below HSE06's conduction-band bottom.", "At a charge of +2, it has 4 N at 1.55 Å, where Al had 4 N at 1.89 Å. At a charge of +1, with one unpaired electron and 70% of the atoms' spin on one N, it has 3 N at 1.44 Å, where Al had 4 N at 1.89 Å, and lies 0.5 Å off the site. At a charge of 0, it has 3 N at 1.54 Å, where Al had 4 N at 1.89 Å. At a charge of −1, with one unpaired electron and 79% of the atoms' spin on one N, it has 2 N at 1.47 Å, where Al had 4 N at 1.89 Å, and lies 0.6 Å off the site. At a charge of −3, with one unpaired electron and 68% of the atoms' spin on one N, it has 1 N at 1.40 Å, where Al had 4 N at 1.89 Å, and lies 1.4 Å off the site.", "At a charge of −2 it can rearrange, but the best such structure that was found misses being stable by 0.37 eV where it comes nearest: it has 1 N at 1.37 Å, where Al had 4 N at 1.89 Å, and lies 0.9 Å off the site.", "The defect's own relaxation in DD-RSH-CAM gained 0.03 eV at +2, 0.12 eV at +1, 0.04 eV at 0, 0.05 eV at −1, 0.15 eV at −2, 0.03 eV at −3 and 0.02 eV at −4.", "At a charge of 0 the defect can capture an electron from the conduction-band bottom, which frees 3.24 eV. The atoms then move, by 3.9 amu^½ Å in mass-weighted distance, and give 2.82 eV to phonons, so the emission peaks at 0.43 eV. Of that relaxation, 0.23 eV is the correction for the cell's size, mostly for the ions' polarisation beyond it. The motion and its forces are only those within the cell. By the forces that set off that motion, the phonons' mean energy is 35 meV, and so the Huang–Rhys factor is 81. That makes the band 0.74 eV wide at half its height in the cold, and 0.96 eV at 300 K. The two states' parabolas cross 0.02 eV up, which is the classical barrier to capture without light. Any error in DD-RSH-CAM's gap passes into these energies. Stiff modes rule the phonons' mean energy, so the Huang–Rhys factor is a lower bound. By these energies so much of what the capture frees goes to phonons that it would hardly give light, so its peak and width are only for information. This hybrid's light wasn't checked against measurement.", "The charge 0 is stable by only 0.07 eV, which is within this method's error, so it may not be stable at all.", "The remaining notes are on the crystal's structure and ground state.", "Only estimates put some other structures of this formula higher, so one may still be lower. They rest partly on a stored DFT result in our DFT code's r²SCAN, and partly on structures that a learned potential relaxed, and DFT didn't."]}, "run_times": {"this_property": ["Our DFT code, r²SCAN DFPT permittivity and Born charges with their ground state (4 atoms, 320 k-points, 320-point k-mesh for the density and further k-points of its own for the field's response): 12 s on 4 vCPUs (Intel Xeon).", "Our DFT code, RPA@r²SCAN dielectric matrix at one q-point with its ground state (4 atoms, 18 k-points, 374 empty bands, 150 eV screening cutoff): 3 s on 4 vCPUs (AMD EPYC).", "Our DFT code, DD-RSH-CAM single point (4 atoms, 144 k-points): 3 s on 16 vCPUs (AMD EPYC).", "Our DFT code, r²SCAN single point (4 atoms, 320 k-points): 4 s on 4 vCPUs (AMD EPYC).", "Our DFT code, HSE06 single point (4 atoms, 144 k-points): 3 s on 16 vCPUs (AMD EPYC).", "Our DFT code, r²SCAN single point with band energies (4 atoms, 600 k-points, bands at 4 k-points): 4 s on 4 vCPUs (AMD EPYC).", "Our DFT code, r²SCAN DFPT Γ-point phonons, permittivity and Born charges with their ground state (4 atoms, 320 k-points, 320-point k-mesh for the density and further k-points of its own for the field's response): 8 s on 4 vCPUs (Intel Xeon).", "pydefect, finite-size charge corrections, 41 runs: 2 to 3 s each on 4 vCPUs, summing to 85 s.", "Its runs, timed or not, include those on the perfect crystal, and the semilocal search for the defect's structures."]}}